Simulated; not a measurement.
{"formula": "Rb2H4TeO6", "space_group": "C2/c", "property": "refractive index and optical absorption", "method": {"name": "r²SCAN+rVV10 by independent particles, moved to HSE06's gap, without excitons, local fields, phonons or spin–orbit coupling", "program": "dft", "known_error": "In our tests on 54 crystals with direct gaps over 1.2 eV, it missed the refractive index measured below the gap by 3% on average, while Abbe numbers were about a quarter too high, and absorption near the edge was often only half the measured."}, "notes": ["Local fields would lower the index and the absorption most for light polarised perpendicular to its layers. In our tests on four layered semiconductors, that index less the one within the layers was 0.2 to 0.6 too high, so a large birefringence may be half the real one, and a small one many times too small or of the wrong sign. If p, d or f levels of Te form a band edge, spin–orbit coupling mixes them, which can brighten a weak or forbidden transition, though not one that parity forbids, and can shrink the spread between polarisations.", "The remaining notes are on the crystal's structure and ground state.", "The gap in r²SCAN+rVV10 is typically 20 to 30% too narrow, by our tests."], "structure": {"cell": {"a": 6.844, "b": 11.719, "c": 9.011, "beta": 96.8}, "sites": [["Rb", "4e", 0, 0.1361, 0.25], ["Rb", "4e", 0, 0.8037, 0.25], ["H", "8f", 0.0434, 0.3722, 0.0261], ["H", "8f", 0.2136, 0.4549, 0.4823], ["Te", "4e", 0, 0.4795, 0.25], ["O", "8f", 0.0991, 0.3543, 0.1308], ["O", "8f", 0.1054, 0.4122, 0.6291], ["O", "8f", 0.2476, 0.0316, 0.6199]], "relaxed_in": "r²SCAN+rVV10", "starting_structure": "a guess, made by putting other elements into another crystal's structure, and relaxing or resizing it with learned potentials"}, "values": {"refractive_index_at_long_wavelengths": 1.59, "electronic_permittivity": 2.53, "refractive_index_at_589_nm": 1.61, "refractive_index_at_589_nm_by_polarisation": {"along b": 1.6, "at 20° from a": 1.6, "at 14° from c": 1.62}, "birefringence_at_long_wavelengths": 0.024, "birefringence_at_589_nm": 0.023, "abbe_number": 55, "onset_of_direct_absorption_at_1_per_μm_eV": 5.15, "onset_above_band_gap_eV": 0.37, "onset_of_direct_absorption_at_10_per_μm_eV": 6.17, "direct_absorption_at_589_nm_per_μm": 0, "efficiency_of_an_ideal_solar_cell_0.5_μm_thick_by_direct_absorption_percent": 0.0}, "ground_state": {"method": "r²SCAN+rVV10", "program": "dft", "energy_above_hull_meV_per_atom": 0, "magnetic_order": "none"}, "notes_on_the_results": {"notes": ["Every transition is moved up by 1.22 eV, which makes the least direct gap 4.78 eV, as in HSE06. That is also its band gap.", "The transition across r²SCAN+rVV10's least direct gap, at Γ, is weak: its Kane energy 2|p|²/m is 0.28 eV, as a mean over polarisations. That is summed over the 2 transitions within about 0.03 eV of the lowest. The first transition at that point whose mean Kane energy is 1 eV or more lies 1.12 eV higher.", "Direct absorption that is under 1 per μm, but can still matter in a thick piece, begins at the least direct gap of 4.78 eV.", "Some polarisation reaches 1 per μm at 4.85 eV, and at 5.62 eV all of them do, a spread of 0.76 eV. The first polarisation lies at 4° from c and the last along a, 79° apart.", "Up to 12 eV, the mean ε₂, smoothed by 0.1 eV, has peaks of 1.0 at 6.9 eV, 2.8 at 10.4 eV and 2.7 at 11.5 eV.", "The onsets share the error of HSE06's gap. In our tests on crystals other than halides to which it gave 4 to 6 eV, HSE06 missed 14 measured band gaps by 0.4 eV on average, nearly always too narrow, and 28 edges of absorption by as much, either way."]}, "run_times": {"this_property": ["HSE06 single point with band energies (26 atoms, 18 k-points, bands at 5 k-points): 20 s on 16 vCPUs (Intel Xeon).", "r²SCAN+rVV10 single point with independent-particle optics (26 atoms, 48 k-points, 152 bands, k·p interpolation between the k-points): 29 s on 16 vCPUs (Intel Xeon).", "r²SCAN+rVV10 single point with independent-particle optics (26 atoms, 48 k-points, 1 k-point for the optics, 45 empty bands): 22 s on 16 vCPUs (Intel Xeon).", "Together these used 19 vCPU-minutes."]}}